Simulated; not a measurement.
{"formula": "Tl3AsS4", "space_group": "Pnma", "property": "relaxed structure and ground state", "method": {"name": "r²SCAN+D4", "program": "dft", "in_general": "The crystal is relaxed with density functional theory in a plane-wave PAW code, using r²SCAN+D4, with spin. That is r²SCAN, a meta-GGA functional, with the D4 correction for dispersion forces. DFT starts from a learned potential's guess (PET-MAD or PET-OMat) where that lies near the starting structure, and from the starting structure too where the guess goes far. A few collinear magnetic orders are tried wherever a moment survives, and the relaxation keeps the starting symmetry unless such an order lowers it. All this is at 0 K, for perfectly ordered crystals, without zero-point energy, spin–orbit coupling or a Hubbard U. D4 adds an attraction between pairs of atoms, whose strength goes by their elements, their numbers of neighbours and their estimated charges, and a term for triples. For many elements the pairs' strength can change abruptly with the number of neighbours, which put steps of up to 40 meV per atom in the energies of their measured crystals as we scaled the cells. Such steps turned up with Be, Na, Mg, K, Ca, Cr, Mn, Fe, Co, Ni, Rb, Sr, Tc, Ru, Pd, In, Sn, Cs, Ba, Eu, Re, Os, Tl and Pb, though seldom with some of them. Smaller ones, of up to about 7 meV per atom, also turned up with some of the other elements, most often Mo and W.", "caveats": ["Spin–orbit coupling, which is left out, may narrow this gap. In our tests on 202 insulators with thallium, pooled over methods from PBE and r²SCAN to hybrids and G₀W₀, it took 0.15 eV off the gap in the median, and up to 1.0."]}, "notes": ["The dispersion term of r²SCAN+D4 can change abruptly with an atom's number of neighbours. As we scaled measured crystals' cells, this put steps of up to 13 meV per atom in the energies of some with Tl. We didn't check this crystal or its elements' references for such a step. One could make its cell and energy wrong."], "values": {"volume_Å3_per_atom": 28.01, "density_g_per_cm3": 6.05, "formation_energy_eV_per_atom": -0.398, "band_gap_eV": 1.82, "least_direct_gap_eV": 1.86, "magnetic_order": "none"}, "structure": {"cell": {"a": 8.972, "b": 10.883, "c": 9.178}, "sites": [["Tl", "4c", 0.114, 0.25, 0.1071], ["Tl", "8d", 0.0642, 0.5509, 0.3052], ["As", "4c", 0.2207, 0.25, 0.5261], ["S", "4c", 0.1941, 0.25, 0.7637], ["S", "4c", 0.4987, 0.25, 0.0682], ["S", "8d", 0.1558, 0.5866, 0.9652]], "relaxed_in": "r²SCAN+D4", "starting_structure": "a measured one from the Crystallography Open Database", "before_relaxation": {"space_group": "Pnma", "cell": {"a": 8.894, "b": 10.855, "c": 9.079}, "sites": [["Tl", "4c", 0.1163, 0.25, 0.1094], ["Tl", "8d", 0.0612, 0.5494, 0.3042], ["As", "4c", 0.2193, 0.25, 0.5256], ["S", "4c", 0.194, 0.25, 0.7662], ["S", "4c", 0.496, 0.25, 0.068], ["S", "8d", 0.1557, 0.5869, 0.9646]]}}, "measured": ["Measured at an unlisted temperature: a = 8.894 Å, b = 10.855 Å and c = 9.079 Å (Wilson et al., American Mineralogist 78, 1096, 1993; COD 9001566). The relaxed volume is 2.2% larger. In the measured cell, the relaxed fractional coordinates put every atom within 0.04 Å of its measured place."], "notes_on_the_results": {"notes": ["Relaxed Tl₃AsS₄: space group Pnma, 32 atoms in the primitive cell, 28.01 Å³ per atom, 6.05 g/cm³", "Neighbours: Tl1 has 5 S at 3.08 to 3.47 Å and 2 Tl at 3.77 Å [2 more S at 3.91 Å]. Tl2 has 7 S at 3.09 to 3.52 Å and 1 Tl at 3.77 Å. As has 4 S (3 at 2.17 and 1 at 2.19 Å) [AsS₄ tetrahedron]. S1 has 1 As at 2.19 Å and 5 Tl (2 at 3.09, 1 at 3.23 and 2 at 3.24 Å). S2 has 1 As at 2.17 Å and 6 Tl at 3.15 to 3.52 Å. S3 has 1 As at 2.17 Å and 4 Tl at 3.08 to 3.51 Å. The shortest Tl–As distance is 3.69 Å.", "Formation energy: −0.398 eV per atom, from hcp Tl (space group P6_3/mmc), grey As (space group R-3m) and orthorhombic S₈ (space group Fddd).", "Magnetism: no moments survive from a start with parallel spins.", "Band gap (r²SCAN+D4): 1.82 eV, indirect, from the zone-boundary point k = (0, 0, 0.5) to a point near k = (0.17, 0, 0). The least direct gap is 1.86 eV, at a point near k = (0, 0, 0.17). Spin–orbit coupling, which is left out, may narrow this gap. In our tests on 202 insulators with thallium, pooled over methods from PBE and r²SCAN to hybrids and G₀W₀, it took 0.15 eV off the gap in the median, and up to 1.0. Here k is in the reciprocal axes of the conventional cell."]}, "run_times": {"this_calculation": ["The learned potential PET-MAD, first guess at the structure, which DFT may not use (32 atoms): 12 s on 4 vCPUs (Intel Xeon).", "r²SCAN+D4 single point (32 atoms, 18 k-points, spin-polarised): 17 s on 16 vCPUs (AMD EPYC).", "r²SCAN+D4 relaxation, 2 runs (32 atoms): 14 s (54 k-points, 3 steps) and 24 s (18 k-points, 9 steps) on 16 vCPUs (AMD EPYC).", "r²SCAN+D4 single point with band energies, 3 runs (32 atoms, 3×3×3 k-mesh): from 13 s (bands at 31 k-points) to 27 s (bands at 49 k-points) on 16 vCPUs, summing to 65 s.", "Together these used 33 vCPU-minutes."]}}